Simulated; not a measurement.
{"material": "amorphous SiO₂/largely crystalline HfO₂ with an oxide layer of 75% La and 25% Ac", "family": "dipole layers between amorphous silica and largely crystalline hafnia", "design": {"dopant": "Ac", "codopant": "La", "share": 75}, "added_cations_1e14_per_cm2": {"Ac": 1.81, "La": 5.44}, "method": "Learned potentials made this structure. NEP89 quenched the two films, and PET-MAD relaxed them, and then, with every mass set to 25 u, melted the middle of the stack at 5000 K, held it at 3200 K for 4.5 ps, cooled it to 1400 K in 9 ps and then to 100 K, and relaxed it. r²SCAN at 500 eV (PAW, Γ point, dipole correction) then relaxed it for up to 12 steps, towards 0.12 eV/Å. Atoms tagged 0 stayed where the potentials put them, and those tagged 2 moved as one body. The undoped stacks' and crystalline oxides' values were calculated beforehand in the DFT code, with the same PAW files. A threshold shift is the vacuum step of a blank, which is the same stack with a layer of HfO₂, less this stack's.", "check_against_measurements": "This method missed its check: for six elements, differences between mean shifts were 0.32 V off, where 0.25 was allowed and predicting no change gives 0.44. That supports a large change's direction, and not its size. The other quantities are unchecked. No measured shift was compared for Ac.", "limits": "There is no silicon channel, gate metal or fixed charge, and the layer was put at the interface by hand. The potentials have no explicit long-range electrostatics. PET-MAD's energies favour large dipoles more than r²SCAN's do, so it probably exaggerates differences between layers. The slab's free faces can set its gap. The melt's height is fixed by an assumed volume for each oxide, which the added thickness mostly repeats.", "note": "This is one small glass. Its step scatters from glass to glass by 0.6 to 1.2 V, depending on the layer, so only the mean of many is a prediction. A state's shares are as the DFT code divides it among the atoms, and another division would give other shares.", "zero_of_the_shifts": "The blank only adds HfO₂ to HfO₂, which should shift nothing, yet its vacuum step lies 0.26 ± 0.05 V from that of the stack with no layer, for an unknown cause. So the zero of these shifts is unsure by about that much, and those from the blank were mostly more negative than the measured ones.", "threshold_shift_of_all_cells_V": {"mean": -0.598, "standard_error": 0.068, "cells": 128, "mean_from_the_stack_with_no_layer": -0.333}, "r2SCAN": {"vacuum_step_hafnia_less_silica_eV": -0.477, "slab_gap_eV": 4.012, "highest_filled_state_shares": {"O": 0.93, "Si": 0.0, "Hf": 0.04, "La": 0.03, "Ac": 0.0}, "lowest_empty_state_shares": {"O": 0.28, "Si": 0.0, "Hf": 0.2, "La": 0.51, "Ac": 0.0}, "threshold_shift_V": -0.257, "largest_force_left_eV_per_angstrom": 0.041, "dopants": {"Ac": {"effective_coordination_number": 5.66, "oxygen_bond_angstrom": 2.528, "share_of_its_oxygens_on_Si": 0.58, "share_of_its_oxygens_on_Hf": 0.5}, "La": {"effective_coordination_number": 5.06, "oxygen_bond_angstrom": 2.407, "share_of_its_oxygens_on_Si": 0.56, "share_of_its_oxygens_on_Hf": 0.53}}, "Si_O_Si_bridges": 39, "oxygens_on_one_Si": 18, "O_O_bonds": 0}, "structure_from_the_learned_potentials": {"cell_angstrom": [10.5, 10.5, 30.0], "elements": "O O Si O O O O O O O Si O O O Si Si O O Si Si O O Si Si O O Si O Si Si O Si Si Si Si Si O Si Si O Si O Si O O O O O Si O O O O O O Si O O O O O O O Si O O Si O O O O O O Hf Hf Hf O O O Hf O O O O O Hf O O O Hf Hf Hf O O O Hf O O O O O Hf O O O O O O O Hf O O O O Hf O Hf O O Hf Hf O O O Hf O O O O O Hf O Hf Hf Hf Hf O Hf O O O Hf O Hf O O O La O Ac La La Ac La O O O O La O O O La O", "tags": "10100010110100101111011010000011100011111111101011110000100000100001011122112221211122111112122221211212212122121111121221112222222111121112222111111111111111111111", "positions_angstrom": [[8.593, 8.548, 10.265], [10.096, 2.97, 6.275], [10.315, 2.457, 14.265], [10.276, 7.886, 8.398], [8.275, 9.634, 7.754], [0.673, 5.413, 7.516], [6.4, 2.967, 10.467], [6.567, 9.819, 5.61], [1.148, 6.207, 9.922], [8.134, 0.154, 14.268], [7.968, 6.648, 6.624], [10.276, 6.145, 18.592], [10.433, 0.871, 7.819], [6.603, 4.826, 8.616], [5.678, 5.28, 12.812], [10.237, 1.318, 6.264], [3.904, 2.112, 11.574], [2.184, 0.33, 16.682], [6.793, 0.993, 17.133], [1.533, 5.014, 10.953], [8.426, 7.992, 5.768], [0.656, 1.616, 13.229], [4.695, 2.321, 13.024], [3.906, 7.888, 8.174], [3.839, 8.763, 12.358], [9.047, 0.356, 5.64], [1.273, 0.52, 8.65], [5.052, 3.951, 6.794], [8.095, 9.594, 6.142], [8.754, 8.41, 8.706], [5.835, 5.388, 11.191], [4.757, 8.946, 11.013], [3.275, 2.577, 10.12], [2.573, 0.771, 6.11], [4.541, 2.48, 7.245], [5.128, 10.182, 6.275], [5.109, 10.421, 10.542], [7.48, 1.602, 14.26], [7.673, 8.695, 11.648], [6.984, 1.954, 15.816], [6.747, 4.489, 10.206], [5.44, 8.736, 14.586], [4.278, 8.006, 13.76], [2.77, 4.116, 10.367], [1.652, 5.625, 12.424], [2.347, 10.496, 7.546], [4.708, 3.977, 13.223], [4.578, 6.407, 8.025], [9.457, 3.49, 10.278], [0.232, 4.014, 11.121], [8.327, 4.632, 10.702], [9.149, 1.955, 10.607], [7.896, 7.128, 8.193], [5.435, 1.147, 6.957], [3.135, 2.264, 6.449], [9.962, 4.317, 7.237], [7.063, 9.377, 19.831], [4.354, 2.448, 8.851], [2.32, 7.533, 7.935], [6.473, 6.124, 6.266], [8.878, 5.3, 6.514], [1.109, 0.936, 5.43], [4.045, 8.252, 9.73], [0.96, 6.769, 8.41], [9.624, 3.639, 8.684], [4.681, 8.892, 7.16], [5.628, 5.337, 7.417], [1.978, 1.779, 9.51], [3.78, 10.468, 5.351], [8.507, 7.927, 12.79], [7.782, 10.304, 11.686], [0.828, 10.05, 9.828], [5.741, 5.712, 22.639], [6.996, 2.21, 24.22], [8.566, 10.496, 19.223], [3.32, 2.139, 20.343], [8.464, 5.714, 22.825], [5.741, 2.211, 22.638], [5.704, 0.462, 24.595], [3.605, 1.588, 16.282], [5.702, 7.467, 24.594], [4.585, 0.62, 21.008], [3.943, 1.664, 14.298], [10.318, 9.54, 18.783], [0.449, 3.963, 24.586], [9.58, 7.463, 23.113], [10.274, 1.76, 15.746], [1.212, 7.382, 20.551], [9.652, 3.933, 20.872], [0.335, 7.184, 16.988], [5.226, 9.242, 20.464], [6.998, 9.209, 24.22], [4.583, 3.734, 20.977], [3.216, 2.214, 22.834], [5.744, 9.208, 22.636], [9.578, 3.963, 23.112], [0.45, 0.462, 24.587], [4.361, 7.554, 21.143], [8.466, 9.212, 22.826], [1.871, 3.448, 20.839], [7.06, 1.578, 18.673], [4.328, 7.466, 23.124], [6.444, 4.97, 19.644], [8.145, 7.461, 24.643], [2.89, 3.963, 24.646], [1.65, 5.698, 16.581], [5.702, 3.965, 24.595], [10.219, 9.008, 16.097], [8.143, 3.963, 24.638], [1.74, 9.212, 24.22], [0.923, 3.807, 18.656], [0.448, 7.463, 24.587], [9.925, 1.577, 18.419], [3.665, 9.39, 19.24], [4.713, 5.776, 20.35], [5.252, 7.078, 18.892], [0.26, 2.262, 20.239], [0.492, 5.707, 22.63], [8.696, 2.676, 13.858], [1.742, 5.71, 24.219], [6.997, 5.713, 24.22], [7.749, 4.405, 17.304], [3.62, 2.524, 18.375], [1.881, 8.222, 17.822], [9.579, 0.464, 23.114], [3.213, 9.215, 22.834], [2.889, 0.463, 24.649], [3.214, 5.714, 22.833], [0.488, 2.211, 22.632], [8.145, 0.461, 24.642], [4.33, 0.464, 23.125], [9.287, 0.864, 20.893], [6.335, 5.693, 17.652], [2.781, 4.384, 17.736], [1.681, 9.044, 19.636], [4.33, 3.965, 23.123], [1.749, 0.788, 20.159], [0.216, 0.204, 16.946], [2.886, 5.501, 19.489], [0.49, 9.208, 22.632], [8.462, 2.212, 22.826], [1.742, 2.212, 24.218], [2.888, 7.463, 24.647], [0.875, 5.407, 20.213], [0.26, 4.006, 14.492], [3.079, 7.639, 14.808], [6.258, 1.854, 13.18], [9.285, 5.532, 13.294], [7.081, 5.294, 13.552], [10.236, 0.098, 11.791], [9.807, 3.998, 16.951], [6.904, 0.986, 9.853], [4.276, 8.387, 16.983], [7.028, 3.026, 20.574], [7.952, 10.323, 17.161], [4.521, 5.161, 17.006], [6.176, 8.166, 11.38], [9.607, 6.41, 15.508], [2.635, 5.2, 14.431], [5.248, 0.459, 16.986], [6.652, 7.35, 16.678], [2.644, 3.292, 16.029], [7.914, 8.535, 15.19], [4.67, 6.445, 13.313]]}, "structure_after_r2SCAN": {"cell_angstrom": [10.5, 10.5, 30.0], "elements": "O O Si O O O O O O O Si O O O Si Si O O Si Si O O Si Si O O Si O Si Si O Si Si Si Si Si O Si Si O Si O Si O O O O O Si O O O O O O Si O O O O O O O Si O O Si O O O O O O Hf Hf Hf O O O Hf O O O O O Hf O O O Hf Hf Hf O O O Hf O O O O O Hf O O O O O O O Hf O O O O Hf O Hf O O Hf Hf O O O Hf O O O O O Hf O Hf Hf Hf Hf O Hf O O O Hf O Hf O O O La O Ac La La Ac La O O O O La O O O La O", "tags": "10100010110100101111011010000011100011111111101011110000100000100001011122112221211122111112122221211212212122121111121221112222222111121112222111111111111111111111", "positions_angstrom": [[8.579, 8.54, 10.259], [10.096, 2.97, 6.275], [10.244, 2.892, 14.101], [10.276, 7.886, 8.398], [8.275, 9.634, 7.754], [0.673, 5.413, 7.516], [6.3, 3.149, 10.581], [6.567, 9.819, 5.61], [1.114, 6.266, 9.917], [8.211, 0.609, 14.058], [7.968, 6.648, 6.624], [10.064, 6.671, 18.404], [10.433, 0.871, 7.819], [6.603, 4.826, 8.616], [5.597, 5.565, 12.717], [10.237, 1.318, 6.264], [3.836, 2.216, 11.556], [1.983, 0.836, 16.584], [6.707, 1.504, 16.942], [1.547, 5.068, 10.899], [8.426, 7.992, 5.768], [0.587, 1.968, 13.143], [4.617, 2.6, 12.967], [3.906, 7.888, 8.174], [3.805, 9.088, 12.218], [9.047, 0.356, 5.64], [1.273, 0.52, 8.65], [5.052, 3.951, 6.794], [8.095, 9.594, 6.142], [8.754, 8.41, 8.706], [5.845, 5.655, 11.106], [4.727, 9.13, 10.877], [3.238, 2.623, 10.08], [2.573, 0.771, 6.11], [4.541, 2.48, 7.245], [5.128, 10.182, 6.275], [5.074, 10.545, 10.258], [7.476, 2.022, 14.083], [7.608, 8.879, 11.545], [7.009, 2.436, 15.631], [6.721, 4.625, 10.227], [5.38, 9.091, 14.425], [4.228, 8.338, 13.612], [2.748, 4.175, 10.251], [1.747, 5.756, 12.31], [2.347, 10.496, 7.546], [4.615, 4.267, 13.074], [4.578, 6.407, 8.025], [9.44, 3.602, 10.286], [0.228, 4.114, 11.101], [8.318, 4.771, 10.666], [9.068, 2.095, 10.634], [7.896, 7.128, 8.193], [5.435, 1.147, 6.957], [3.135, 2.264, 6.449], [9.962, 4.317, 7.237], [6.881, 9.968, 19.693], [4.354, 2.448, 8.851], [2.32, 7.533, 7.935], [6.473, 6.124, 6.266], [8.878, 5.3, 6.514], [1.109, 0.936, 5.43], [4.014, 8.275, 9.714], [0.96, 6.769, 8.41], [9.624, 3.639, 8.684], [4.681, 8.892, 7.16], [5.628, 5.337, 7.417], [1.963, 1.815, 9.463], [3.78, 10.468, 5.351], [8.428, 8.225, 12.77], [7.705, 10.472, 11.496], [0.805, 10.089, 9.847], [5.493, 6.338, 22.428], [6.748, 2.836, 24.01], [8.395, 11.042, 19.071], [3.109, 2.731, 20.203], [8.216, 6.34, 22.615], [5.494, 2.836, 22.428], [5.456, 1.087, 24.385], [3.442, 2.065, 16.245], [5.454, 8.092, 24.384], [4.37, 1.211, 20.808], [3.85, 2.039, 14.272], [10.148, 10.096, 18.626], [0.201, 4.588, 24.376], [9.332, 8.088, 22.903], [10.115, 2.275, 15.607], [0.985, 7.968, 20.366], [9.422, 4.534, 20.666], [0.185, 7.651, 16.803], [5.018, 9.829, 20.249], [6.75, 9.834, 24.01], [4.344, 4.36, 20.779], [2.968, 2.839, 22.624], [5.497, 9.833, 22.426], [9.331, 4.588, 22.902], [0.202, 1.087, 24.377], [4.065, 8.193, 20.94], [8.218, 9.837, 22.616], [1.644, 4.065, 20.657], [6.928, 2.102, 18.474], [4.08, 8.091, 22.914], [6.265, 5.63, 19.589], [7.898, 8.086, 24.433], [2.643, 4.588, 24.436], [1.501, 6.18, 16.417], [5.455, 4.59, 24.385], [10.103, 9.471, 15.916], [7.896, 4.588, 24.428], [1.493, 9.837, 24.01], [0.741, 4.339, 18.461], [0.201, 8.088, 24.377], [9.744, 2.123, 18.24], [3.479, 10.003, 19.01], [4.482, 6.406, 20.197], [5.102, 7.712, 18.772], [0.056, 2.853, 20.041], [0.244, 6.332, 22.42], [8.637, 3.14, 13.634], [1.494, 6.336, 24.008], [6.75, 6.338, 24.01], [7.531, 4.836, 17.356], [3.473, 3.061, 18.247], [1.699, 8.71, 17.666], [9.331, 1.089, 22.904], [2.966, 9.84, 22.624], [2.642, 1.088, 24.439], [2.967, 6.34, 22.622], [0.241, 2.836, 22.422], [7.897, 1.086, 24.431], [4.082, 1.089, 22.915], [9.069, 1.471, 20.713], [6.198, 6.247, 17.587], [2.602, 4.921, 17.611], [1.506, 9.605, 19.433], [4.083, 4.59, 22.913], [1.542, 1.398, 19.998], [0.005, 0.703, 16.775], [2.671, 6.105, 19.312], [0.243, 9.833, 22.422], [8.214, 2.837, 22.616], [1.495, 2.837, 24.008], [2.64, 8.088, 24.437], [0.66, 5.992, 20.037], [0.19, 4.439, 14.334], [2.985, 8.036, 14.617], [6.175, 2.132, 13.102], [9.152, 5.856, 13.182], [6.966, 5.57, 13.517], [10.193, 0.262, 11.854], [9.585, 4.477, 16.786], [6.867, 1.229, 9.76], [4.097, 8.879, 16.798], [6.845, 3.626, 20.321], [7.867, 10.831, 16.987], [4.366, 5.751, 16.949], [6.116, 8.35, 11.316], [9.425, 6.824, 15.372], [2.611, 5.583, 14.338], [5.162, 0.986, 16.789], [6.574, 7.863, 16.599], [2.563, 3.789, 15.916], [7.8, 8.977, 15.066], [4.616, 6.766, 13.196]]}, "run_times": ["melt and quench of 2 cells with the learned potential PET-MAD, 64 runs (164 atoms): 1,995 to 6,386 s each on 4 vCPUs (AMD EPYC, Intel Xeon).", "r²SCAN relaxation, 128 runs (164 atoms): 280 to 3,078 s each on 16 vCPUs (AMD EPYC, Intel Xeon).", "HSE06 single point, 4 runs (164 atoms): 790 to 1,304 s each on 16 vCPUs (AMD EPYC, Intel Xeon)."]}